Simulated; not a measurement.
{"formula": "SrMg30FeO32", "space_group": "P4/mmm", "property": "refractive index and optical absorption", "method": {"name": "r²SCAN+U by independent particles, moved to HSE06's gap, without excitons, local fields, phonons or spin–orbit coupling", "program": "dft", "known_error": "We have no test on magnets, and in our tests on 54 other crystals with direct gaps over 1.2 eV, it missed the refractive index measured below the gap by 3% on average."}, "notes": ["In a magnet one shift for all transitions is crude, and those within an ion's own shell, which colour many such crystals, are missing.", "The onsets share the error of HSE06's gap. In our tests on 44 magnetic insulators of 3d metals, HSE06 missed the measured gap, mostly an edge of absorption, by 0.7 eV on average, and was usually too wide.", "The remaining notes are on the crystal's structure and ground state.", "In our tests on oxides, the gap in r²SCAN with a U missed measured ones by 0.5 eV on average, and was about as often too wide as too narrow.", "r²SCAN+U can choose the wrong magnetic order, or give one to a crystal that really has none."], "caution": "The crystal's structure or ground state is in some doubt; see the notes after the results.", "structure": {"cell": {"a": 8.518, "c": 8.484}, "sites": [["Sr", "1a", 0, 0, 0], ["Mg", "1c", 0.5, 0.5, 0], ["Mg", "1d", 0.5, 0.5, 0.5], ["Mg", "2e", 0, 0.5, 0.5], ["Mg", "2f", 0, 0.5, 0], ["Mg", "4j", 0.2552, 0.2552, 0], ["Mg", "4k", 0.2501, 0.2501, 0.5], ["Mg", "8s", 0.257, 0, 0.255], ["Mg", "8t", 0.2508, 0.5, 0.2509], ["Fe", "1b", 0, 0, 0.5], ["O", "2g", 0, 0, 0.2697], ["O", "2h", 0.5, 0.5, 0.2506], ["O", "4i", 0, 0.5, 0.2524], ["O", "4l", 0.2702, 0, 0], ["O", "4m", 0.2608, 0, 0.5], ["O", "4n", 0.2539, 0.5, 0], ["O", "4o", 0.2519, 0.5, 0.5], ["O", "8r", 0.2494, 0.2494, 0.2498]], "relaxed_in": "r²SCAN+U (U = 2.5 eV on Fe)", "starting_structure": "a calculated one from the Materials Project"}, "values": {"refractive_index_at_long_wavelengths": 1.74, "electronic_permittivity": 3.02, "refractive_index_at_589_nm": 1.76, "birefringence_at_long_wavelengths": 0.002, "birefringence_at_589_nm": 0.003, "abbe_number": 53, "onset_of_direct_absorption_at_1_per_μm_eV": 5.69, "onset_above_band_gap_eV": 2.13, "onset_of_direct_absorption_at_10_per_μm_eV": 6.25, "direct_absorption_at_589_nm_per_μm": 0, "efficiency_of_an_ideal_solar_cell_0.5_μm_thick_by_direct_absorption_percent": 0.0}, "ground_state": {"method": "r²SCAN+U", "program": "dft", "energy_above_hull_meV_per_atom": 49, "magnetic_order": "ferromagnetic", "kind_of_order_is_decided_in_this_method": false}, "notes_on_the_results": {"notes": ["Every transition is moved up by 0.30 eV, which makes the least direct gap 3.57 eV, as in HSE06. That is also its band gap, to within 0.02 eV. The calculated cell is nearly 32 copies of a smaller one, whose bands it folds together, so the least direct gap here may be an indirect gap of that smaller cell.", "The transition across r²SCAN+U's least direct gap, at Γ in this cell's folded zone, is forbidden or nearly so: its Kane energy 2|p|²/m is under 0.01 eV. The first transition at that point whose mean Kane energy is 1 eV or more lies 2.12 eV higher.", "Direct absorption that is under 1 per μm, but can still matter in a thick piece, begins at the least direct gap of 3.57 eV.", "The polarisations' onsets lie close together: their spread, from where one reaches 1 per μm to where all do, is 0.02 eV.", "Up to 11 eV, the mean ε₂, smoothed by 0.1 eV, has a peak of 3.7 at 9.8 eV.", "The remaining notes are on the crystal's structure and ground state.", "The lowest calculated mixture of competing phases rests on the fitted energy of Fe, with which that metal's compounds are usually off by 0.1 eV for each of its atoms, and seldom by over 0.3. Alloys and other metal-rich compounds of Fe are left out in r²SCAN+U, and one of them might lower the mixture.", "The magnetic order is undecided, since the lowest states are too close to rank with confidence. The spins lie 8.5 Å or more apart and hardly couple, so they would be paramagnetic at all but the lowest temperatures."]}, "run_times": {"this_property": ["HSE06 single point with band energies, 2 runs (64 atoms, 8 k-points, bands at 2 k-points, spin-polarised): 83 to 85 s each on 32 vCPUs (Intel Xeon).", "PBEsol+U single point, 2 runs (64 atoms, 4 k-points, spin-polarised): 32 to 34 s each on 4 vCPUs (Intel Xeon).", "PBEsol+U search for the lowest filling of the orbitals (64 atoms, 4 k-points, spin-polarised, light settings): 3.0 min on 4 vCPUs (Intel Xeon).", "r²SCAN+U single point with independent-particle optics (64 atoms, 54 k-points, 422 bands, k·p interpolation between the k-points, spin-polarised): 4.2 min on 16 vCPUs (Intel Xeon).", "r²SCAN+U single point with independent-particle optics (64 atoms, 54 k-points, 1 k-point for the optics, 99 empty bands, spin-polarised): 66 s on 16 vCPUs (AMD EPYC).", "Together these used 3.2 vCPU-hours."]}}